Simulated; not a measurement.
{"formula": "Sc6NiIn2", "space_group": "P-62m", "property": "Bader charges", "method": {"name": "r²SCAN, with Bader's analysis of the density", "program": "our DFT code", "known_error": "In our tests on over 100 crystals, our DFT code's and VASP's mean charges of an element differed by 0.01 e in the median, and by about 0.3 e at most, in perchlorates, where our DFT code's match a calculation with all the electrons."}, "notes": ["A Bader charge is not an oxidation state: in a salt it's usually smaller, and in an alloy it also counts how the atoms share the space.", "Our own script averages the atoms' charges, and gives any maximum of the density on a bond between two like atoms of a non-metal or metalloid to those atoms.", "Electrons between the atoms, as in an electride, count as an atom's unless the density has a maximum there.", "The remaining notes are on the crystal's structure and ground state.", "r²SCAN can give a metal moments that are too large, or that the real one lacks, and can choose the wrong order."], "values": {"mean_charges_e": {"Sc": 1.27, "Ni": -3.1, "In": -2.27}, "mean_basin_volumes_Å3": {"Sc": 14.5, "Ni": 33.2, "In": 39.6}}, "structure": {"cell": {"a": 8.139, "c": 3.482}, "sites": [["Sc", "3f", 0.3924, 0, 0], ["Sc", "3g", 0.7618, 0, 0.5], ["Ni", "1a", 0, 0, 0], ["In", "2d", "1/3", "2/3", 0.5]], "relaxed_in": "r²SCAN", "starting_structure": "a calculated one from the Alexandria database"}, "ground_state": {"method": "r²SCAN", "program": "our DFT code", "energy_above_hull_meV_per_atom": 11, "magnetic_order": "ferromagnetic"}, "run_times": {"this_property": ["Our DFT code, r²SCAN single point with Bader charges (9 atoms, 504 k-points, spin-polarised): 2.4 min on 4 vCPUs (AMD EPYC)."]}}